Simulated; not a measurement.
{"formula": "Mn2AlO6", "space_group": "P-31m", "property": "orbital make-up of the electronic states", "method": {"name": "r²SCAN+U (U = 1.7 eV on Mn), with Löwdin's projections of the states", "program": "our DFT code", "known_error": "In our tests on eleven compounds of Cr to Ni, VASP's U, which acts on other orbitals than our DFT code's, gave the d states 1 to 9 points more of the valence edge, in one made the lowest empty state another band's, and moved the d states' centre up by up to 0.4 eV and the anion's p down by up to 0.6 in the five where those were compared, while another choice of orbitals often changes a share by 10 to 60% of itself."}, "notes": ["Our DFT code projects the states on free atoms' orbitals, made orthogonal by Löwdin's method, and our own script averages over energy, so counts and shares are approximate.", "A shell's centre is the mean energy of the middle 80% of its filled states, over all its element's atoms, and its marks are the means around their 10% and 90% points. Its count includes its share of the bonds, so a formally empty shell has one too.", "What a shell has below the lowest energy that is counted, as in the 2s bands of N, O and F, is left out, so its count can be short.", "Energies are from the Fermi level, and states are counted down to −12 eV. A shell may have gaps between its marks, so its centre is a mean and needn't be a level. Weight in a distant band can pull a mark far out, and the centre too.", "The U lowers the filled states of the shell that it acts on and raises the empty ones, so these figures depend on its size.", "Densities of states are of both spins, and are converged to about 5%, except beside narrow peaks and in dips. Those at the Fermi level are averaged over about 0.1 eV, so beside a steep edge they take in its tail.", "The rest of the states lies in shells that aren't named, such as most elements' outer s, or in no orbital, as between the atoms. Most metals' empty p shells aren't projected on, so their neighbours' counts and shares take in part of that weight.", "The remaining notes are on the crystal's structure and ground state.", "r²SCAN+U can choose the wrong magnetic order, or give one to a crystal that really has none."], "caution": "The crystal's structure or ground state is in some doubt; see the notes after the results.", "values": {"filled_shells": {"Mn 3d": {"electrons_per_atom": 4.8, "centre_eV": -4.38, "lower_mark_eV": -6.5, "upper_mark_eV": -1.7}, "Al 3p": {"electrons_per_atom": 0.6, "centre_eV": -4.87, "lower_mark_eV": -6.6, "upper_mark_eV": -2.4}, "O 2p": {"electrons_per_atom": 4.9, "centre_eV": -3.37, "lower_mark_eV": -6.1, "upper_mark_eV": -0.9}}, "states_at_the_fermi_level_per_eV_per_atom": 0.67, "mean_states_per_eV_per_atom_in_ranges_from_the_fermi_level": {"−1.5 to 0 eV": 0.5, "−0.3 to 0 eV": 0.37, "0 to 0.3 eV": 0.38, "0 to 1.5 eV": 0.075}, "shares_at_the_fermi_level_percent": {"O 2p": 88, "Mn 3d": 11, "the rest": 1}, "states_at_the_fermi_level_per_eV_per_atom_of_its_element": {"Mn 3d": 0.33, "Al 3p": 0.007, "O 2p": 0.89}}, "structure": {"cell": {"a": 4.767, "c": 4.139}, "sites": [["Mn", "2c", "1/3", "2/3", 0], ["Al", "1b", 0, 0, 0.5], ["O", "6k", 0.3383, 0, 0.2451]], "relaxed_in": "r²SCAN+U (U = 1.7 eV on Mn)", "starting_structure": "a calculated one from the Alexandria database"}, "ground_state": {"method": "r²SCAN+U", "program": "our DFT code", "energy_above_hull_meV_per_atom": 111, "magnetic_order": "ferromagnetic"}, "notes_on_the_results": {"notes": ["Within 1.5 eV of the Fermi level the density of states, per eV and atom and averaged over about 0.1 eV, is highest (0.81) at −1.10 eV. Within 1.5 eV of the Fermi level it is lowest (0.000) at +1.00 eV.", "The remaining notes are on the crystal's structure and ground state.", "The Mn ions lie on a symmetry axis and, by a rough count from the net moment, may have their d level partly filled. Uniform strains that split it led to no clearly lower state, but no run started from a Jahn–Teller distortion that alternates from ion to ion. So r²SCAN+U could have missed a gap that needs such a distortion, or an order of the orbitals or charges.", "The electrons with a U may settle in several states, and this is the lowest that a search found in this cell.", "The crystal comes out as a metal with its U, which suits insulators: a U favours moments, and an order of charges or orbitals that would open a gap can be missed."]}, "run_times": {"this_property": ["Our DFT code, r²SCAN+U single point with density of states (9 atoms, 9×9×9 k-mesh, 16×16×16 k-mesh for the density of states, spin-polarised): 24 s on 16 vCPUs (AMD EPYC)."]}}